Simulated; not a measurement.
{"formula": "Y2WMoC3", "space_group": "Cm", "property": "optical response and colour of a metal", "method": {"name": "r²SCAN", "program": "dft", "known_error": "In our tests on 21 metals, its reflectance near 633 nm missed the measured one by 4 percentage points in the median, but by 19 to 28 in copper, TiN and AuAl₂, and in an earlier test by 38 in VN."}, "notes": ["The spectrum is that of independent particles, without local fields or spin–orbit coupling. The free electrons' damping isn't calculated, but taken as 0.1 eV. The transitions between bands are smeared by 0.1 eV, and their lifetimes, which would smooth peaks and dips, are left out.", "A reflectance is a flat surface's at normal incidence, and the colour is that of its mirror reflection in daylight. They and ε are means over polarisations. The film is free-standing and has that mean ε, and the sunlight is AM1.5G. The sphere is far smaller than the wavelength, and a value for a range is a mean over photon energy.", "The lowest plasmon is taken as the first energy at which ε₁ rises through zero with an ε₂ under 2, or under 5 if that zero is sharp. The strongest peak of energy loss can lie far higher. Over 8 eV ε₁ often grazes zero, so the plasmon can be many eV wide, and another zero could have counted. Its energy hasn't been tested against measurement."], "values": {"unscreened_plasma_energy_of_free_electrons_eV": 2.65, "least_unscreened_plasma_energy_over_polarisations_eV": 2.15, "polarisation_of_plasmon_and_onset": "in the direction in which the crystal conducts best", "lowest_plasmon_eV": 18.01, "interband_onset_eV": null, "reflectance_percent": {"450 nm": 40, "550 nm": 40, "633 nm": 45, "650 nm": 45}, "permittivity_at_633_nm": {"ε1": 3.5, "ε2": 14}, "interband_ε2": {"0.5 eV": 35, "0.75 eV": 33, "1 eV": 24, "1.25 eV": 24, "1.5 eV": 17, "2 eV": 14, "3 eV": 12, "5 eV": 8.7}, "colour_CIELAB": {"L*": 70, "a*": 3, "b*": 1, "C*": 3}, "sunlight_absorbed_by_an_opaque_piece_percent": 52, "daylight_through_a_10_nm_film_percent": 34, "width_of_hyperbolic_range_eV": 0.0, "absorption_of_a_small_sphere_in_water_um2_per_um3": {"400 to 700 nm": 15, "700 to 1350 nm": 6.4}, "mean_interband_ε2_from_800_to_2500_nm": 26}, "structure": {"cell": {"a": 11.308, "b": 3.393, "c": 5.692, "beta": 107.41}, "sites": [["Y", "2a", 0, 0, 0], ["Y", "2a", 0.2263, 0, 0.6451], ["W", "2a", 0.4614, 0, 0.4449], ["Mo", "2a", 0.7626, 0, 0.1978], ["C", "2a", 0.3412, 0, 0.0833], ["C", "2a", 0.6123, 0, 0.3252], ["C", "2a", 0.8869, 0, 0.5638]], "relaxed_in": "r²SCAN", "starting_structure": "a calculated one from the Open Quantum Materials Database"}, "ground_state": {"method": "r²SCAN", "program": "dft", "energy_above_hull_meV_per_atom": 27, "magnetic_order": "none"}, "notes_on_the_results": {"notes": ["The free electrons' plasma energy is 2.65 eV (3.0 at 28° from c, 2.7 along b and 2.1 at 45° from a). The plasmon is given for light polarised in the direction in which the crystal conducts best. That polarisation's ε₁ first rises through zero at 1.44 eV, but with an ε₂ of 15 that is too damped to count as a plasmon. The lowest zero that is sharp, or has little loss, is the plasmon at 18.01 eV.", "For light polarised in the direction in which the crystal conducts best, the ε₂ of the transitions between bands is already over 1 at 0.3 eV, the lowest energy that is looked at, so no onset is given. A clear window, in which it stays under 1 just above the plasmon, is looked for only where the plasmon lies under 5 eV.", "At 633 nm, by axis, ε is −0.56 + 15i at 48° from c, 5.5 + 11i at 31° from a and 5.7 + 17i along b. Depending on the polarisation, the reflectance runs from 39 to 49%, a contrast of 10 points.", "The absorption of a small sphere of it in water has no strong, clear peak between 0.5 and 5 eV, but rises to 37 μm² per μm³ by 5 eV. The sphere's plasmon needs ε₁ near −3.5 and a small ε₂.", "From 5.32 eV to 7.71 eV, ε₁ is negative for one polarisation and positive for another, and that is the widest of several such stretches. But to count as hyperbolic it has to be larger in size than ε₂ in both, and no such range is 0.05 eV wide. Within that stretch it comes nearest at 6.16 eV, where ε is −1.3 + 7.0i along b and 2.2 + 11i at 5° from c."]}, "run_times": {"this_property": ["r²SCAN single point with independent-particle optics (7 atoms, 600 k-points, 85 bands, k·p interpolation between the k-points): 77 s on 4 vCPUs (AMD EPYC)."]}}